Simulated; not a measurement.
{"formula": "NiInPuO6", "space_group": "P-31c", "property": "band gap", "method": {"name": "HSE06, without phonons or spin–orbit coupling", "program": "dft", "known_error": "We have no test on such magnets, and in our tests on four magnetic dioxides of actinides HSE06 missed the measured gap by 0.3 eV on average."}, "notes": ["Spin–orbit coupling, which is left out, splits a partly filled f shell, and may change this gap markedly.", "The remaining notes are on the crystal's structure and ground state.", "A partly filled 5f shell has several states in r²SCAN, and a calculation can end in one that is up to 0.1 eV per atom above the lowest, with another gap and another ranking of the magnetic orders.", "r²SCAN puts the filled 5f levels of plutonium too high and the empty ones too low, so the real gap may be much wider than r²SCAN's, as it was by 1.5 to 2 eV in our tests of three dioxides.", "r²SCAN+U can choose the wrong magnetic order, or give one to a crystal that really has none."], "caution": "The crystal's structure or ground state is in some doubt; see the notes after the results.", "structure": {"cell": {"a": 5.18, "c": 9.41}, "sites": [["Ni", "2c", "1/3", "2/3", 0.25], ["In", "2b", 0, 0, 0], ["Pu", "2d", "2/3", "1/3", 0.25], ["O", "12i", 0.007, 0.3477, 0.6324]], "relaxed_in": "r²SCAN+U (U = 2.4 eV on Ni)", "starting_structure": "a calculated one from the Alexandria database"}, "values": {"band_gap_eV": 2.49, "gap_type": "direct", "valence_top_at": "A", "conduction_bottom_at": "A", "least_direct_gap_eV": 2.49, "band_gap_with_spin_orbit_eV": null, "sizes_of_the_largest_moments_within_atomic_spheres_μB": {"Ni": 1.7, "Pu": 1.38, "O": 0.14}}, "ground_state": {"method": "r²SCAN+U", "program": "dft", "energy_above_hull_meV_per_atom": 47, "band_gap_eV": 1.42, "band_gap_with_spin_orbit_eV": 1.21, "magnetic_order": "antiferromagnetic"}, "notes_on_the_results": {"notes": ["The conduction bands are as low at Γ, to within 0.01 eV.", "HSE06 with spin–orbit coupling isn't set up here for magnets. The change that the coupling makes in r²SCAN+U would leave a gap of 2.28 eV, but what it does to this partly filled shell there needn't hold in HSE06.", "The remaining notes are on the crystal's structure and ground state.", "The ground state's moments on plutonium are the spins alone, without the orbital moments that spin–orbit coupling brings. The real moments on plutonium, and their order, may be quite different, or they may vanish."]}, "run_times": {"this_property": ["HSE06 single point with band energies, 2 runs (18 atoms, 48 k-points, bands at 5 k-points, spin-polarised): 2.5 to 8.3 min each on 16 vCPUs.", "PBEsol+U single point, 2 runs (18 atoms, 18 k-points, spin-polarised): 21 to 35 s each on 4 vCPUs (Intel Xeon).", "PBEsol+U search for the lowest filling of the orbitals (18 atoms, 18 k-points, spin-polarised, light settings): 94 s on 4 vCPUs (Intel Xeon).", "Together these used 3.0 vCPU-hours."]}}